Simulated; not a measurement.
{"material": "amorphous Al₀.₉Sn₀.₁O₁.₅₅ on GaN", "family": "amorphous insulators on GaN and silicon carbide", "design": {"channel": "GaN", "host": "Al", "guest": "Sn", "share": 0.1, "nitrogen": 0}, "what": "one cell of amorphous Al₀.₉Sn₀.₁O₁.₅₅", "formula": "Al44Sn5O76", "method": "Quenched from the melt with the learned potential PET-MAD, which also gave the vibrations, and relaxed with its cell in r²SCAN (our DFT code). The gap with vibrations is from one snapshot, so its difference from the gap at rest is noisy. A gap is at Γ. It passes over one filled level for every 20 anions, and up to as many empty ones that are spread over fewer than ten atoms. Our DFT code is version 0.2.0, and VASP is version 6.6.1, in our patched build r10. PET-MAD gives forces in two ways, as the gradient of its energy and by a quicker direct prediction, which needn't agree with it. This cell was quenched with the gradient, and the glasses in the method's own check against measurements with the direct forces. The optical permittivity is from r²SCAN in VASP.", "check_against_measurements": {"summary": "Barriers for holes were compared with 18 photoemission values from three groups, mostly of simple oxides on GaN. A change of insulator within one group's values was 0.63 eV off, against 1.03 eV for predicting no change, but among the metal oxides alone it was hardly better than predicting no change. Barriers for electrons failed the same check (1.6 eV off, no better than no change), and oxynitrides, the interface's own dipole and the other properties are unchecked.", "properties": {"barrier for holes": {"bar": "missed, with an error in a change of 0.63 eV, where 0.5 was allowed and predicting no change gives 1.03", "least_change_taken_as_resolved": "0.65 eV"}}, "failed": {"barrier for electrons": "an error in a change of 1.63 eV, against a bar of 0.50 and 1.60 for predicting no change"}}, "known_limit": "Against 12 measured cases on GaN and SiC, ten of this method's conduction edges were within about 0.8 eV, as often high as low. MgO's was about 3 eV too low, and that of an oxide of Al and Ti 1.5 eV too high. So a change in the barrier for electrons between insulators was no better than predicting none.", "caveats": ["By our own rule, a cell is partly crystallised if its cations' strongest Bragg peak is over half a perfect crystal's. Glassy ones have 0.15 to 0.4 of it, and some lie between.", "The hybrid's gaps of these glasses can miss those of real films by about 2 eV either way. Silica's is 9.9 eV against a measured 8.9 (Afanas'ev and Stesmans, 2000), and MgO's barriers on GaN are 2.3 eV for holes and 0.1 for electrons, against a measured 1.2 and 2.8 (Supardan and colleagues, 2019)."], "quench_ps": 14.1, "partly_crystallised": false, "density_g_cm3": 3.527, "optical_permittivity_zz": 2.905, "gap_ev": {"r2scan": 3.33, "hse06": 4.439, "dielectric_dependent_pbe0": 6.159, "dielectric_dependent_pbe0_with_vibrations": 5.774}, "cations": {"Al": {"anions_around": 4.636, "median_bond_angstrom": 1.819}, "Sn": {"anions_around": 6.0, "median_bond_angstrom": 2.089}}, "largest_force_left_ev_angstrom": 0.023, "structure_from_learned_potential": {"lattice_angstrom": [[11.26, 0.0, 0.0], [0.0, 11.26, 0.0], [0.0, 0.0, 11.26]], "sites_fractional": [["O", 0.1889, 0.0356, 0.5884], ["O", 0.0458, 0.5614, 0.854], ["O", 0.2575, 0.2713, 0.9664], ["O", 0.9027, 0.1537, 0.3406], ["O", 0.9368, 0.9649, 0.9578], ["O", 0.7374, 0.8058, 0.9996], ["O", 0.5684, 0.2898, 0.6169], ["Al", 0.7995, 0.92, 0.441], ["O", 0.6135, 0.8273, 0.1923], ["O", 0.7023, 0.1941, 0.1901], ["O", 0.0078, 0.3693, 0.7524], ["O", 0.2586, 0.4803, 0.2053], ["O", 0.1847, 0.5806, 0.6593], ["O", 0.9726, 0.7324, 0.6028], ["Al", 0.1283, 0.3239, 0.8595], ["O", 0.8501, 0.7252, 0.8022], ["Al", 0.0918, 0.0541, 0.7149], ["Al", 0.2701, 0.1223, 0.8695], ["Sn", 0.4138, 0.3604, 0.8748], ["Al", 0.7453, 0.6813, 0.3201], ["O", 0.5704, 0.2559, 0.953], ["Al", 0.2384, 0.4383, 0.6157], ["Al", 0.2864, 0.1861, 0.1022], ["Al", 0.4871, 0.0685, 0.4585], ["Al", 0.2016, 0.5929, 0.8227], ["Sn", 0.4721, 0.7889, 0.3049], ["Al", 0.7293, 0.3535, 0.2157], ["O", 0.8331, 0.5811, 0.4058], ["O", 0.7609, 0.8075, 0.556], ["Al", 0.9936, 0.3506, 0.1242], ["Al", 0.8832, 0.5684, 0.1084], ["Al", 0.4267, 0.9542, 0.0547], ["O", 0.7864, 0.0789, 0.517], ["O", 0.7703, 0.3755, 0.8212], ["Al", 0.7081, 0.2435, 0.8762], ["Sn", 0.0916, 0.4717, 0.3583], ["Al", 0.2208, 0.8605, 0.9004], ["O", 0.1319, 0.1768, 0.809], ["O", 0.1564, 0.888, 0.0365], ["O", 0.9712, 0.4141, 0.4887], ["Al", 0.2173, 0.1723, 0.5133], ["O", 0.3886, 0.4177, 0.5793], ["Al", 0.9452, 0.1017, 0.4825], ["O", 0.2332, 0.4928, 0.4559], ["Sn", 0.4324, 0.4458, 0.1913], ["O", 0.064, 0.6469, 0.3891], ["Al", 0.8644, 0.8287, 0.6816], ["O", 0.8504, 0.4118, 0.1452], ["O", 0.3922, 0.1968, 0.7882], ["O", 0.7034, 0.9999, 0.3376], ["Al", 0.1268, 0.9477, 0.4667], ["Al", 0.1264, 0.7245, 0.6429], ["O", 0.6168, 0.7015, 0.7221], ["Al", 0.6763, 0.4057, 0.6879], ["Al", 0.0006, 0.3137, 0.6112], ["O", 0.3509, 0.6819, 0.3816], ["O", 0.4205, 0.474, 0.0079], ["O", 0.4134, 0.2559, 0.1622], ["O", 0.4848, 0.6433, 0.1571], ["Al", 0.6934, 0.181, 0.5882], ["O", 0.5886, 0.1902, 0.419], ["O", 0.184, 0.12, 0.1903], ["Al", 0.5177, 0.159, 0.709], ["Al", 0.641, 0.7085, 0.0879], ["O", 0.2309, 0.6223, 0.9862], ["O", 0.0205, 0.3596, 0.9707], ["O", 0.2171, 0.9858, 0.8103], ["O", 0.2496, 0.4181, 0.7954], ["Al", 0.8756, 0.855, 0.0504], ["Al", 0.6402, 0.6791, 0.5615], ["O", 0.9883, 0.1595, 0.6194], ["O", 0.9638, 0.9454, 0.4745], ["O", 0.5412, 0.4545, 0.7761], ["O", 0.3683, 0.6253, 0.809], ["O", 0.8498, 0.7952, 0.3469], ["Al", 0.5602, 0.2157, 0.1095], ["O", 0.972, 0.1902, 0.1249], ["O", 0.3697, 0.1855, 0.4742], ["Al", 0.6954, 0.7663, 0.8461], ["O", 0.1813, 0.8043, 0.5221], ["Al", 0.9452, 0.6636, 0.9046], ["O", 0.7902, 0.3151, 0.595], ["O", 0.7415, 0.9091, 0.7806], ["Al", 0.739, 0.1621, 0.3498], ["O", 0.5415, 0.0558, 0.6023], ["O", 0.3824, 0.8388, 0.9486], ["O", 0.0337, 0.5248, 0.1604], ["Al", 0.1759, 0.5901, 0.1282], ["O", 0.9575, 0.9608, 0.7267], ["Al", 0.4724, 0.3143, 0.4836], ["O", 0.8135, 0.1402, 0.9258], ["O", 0.7522, 0.3426, 0.3665], ["Al", 0.9304, 0.701, 0.4533], ["O", 0.6128, 0.7018, 0.3976], ["O", 0.6705, 0.1588, 0.7514], ["Al", 0.4944, 0.5994, 0.7238], ["O", 0.4837, 0.6235, 0.5696], ["O", 0.4655, 0.4356, 0.3711], ["O", 0.1631, 0.304, 0.5797], ["O", 0.5943, 0.3859, 0.1537], ["O", 0.8513, 0.546, 0.9568], ["O", 0.3697, 0.8824, 0.1804], ["O", 0.0703, 0.3264, 0.2642], ["O", 0.8223, 0.9747, 0.1406], ["Al", 0.8073, 0.4369, 0.4807], ["Al", 0.2098, 0.8727, 0.1766], ["O", 0.4585, 0.9349, 0.3966], ["Al", 0.1983, 0.7383, 0.3722], ["Al", 0.3896, 0.5453, 0.4656], ["O", 0.1582, 0.7561, 0.7972], ["Al", 0.0534, 0.1663, 0.2659], ["O", 0.9521, 0.7202, 0.0538], ["O", 0.7059, 0.5238, 0.5836], ["O", 0.7491, 0.6284, 0.1739], ["Al", 0.9216, 0.4363, 0.866], ["O", 0.5554, 0.0425, 0.1009], ["O", 0.169, 0.8944, 0.3264], ["Sn", 0.4096, 0.6584, 0.9814], ["Al", 0.8908, 0.087, 0.0523], ["Al", 0.8471, 0.0076, 0.8337], ["O", 0.1062, 0.1196, 0.4115], ["O", 0.1961, 0.7172, 0.2101], ["Al", 0.6718, 0.975, 0.1876], ["O", 0.3423, 0.0731, 0.0033], ["O", 0.5828, 0.6784, 0.9445]]}, "structure_after_r2scan": {"lattice_angstrom": [[10.959, -0.029, 0.003], [-0.029, 11.191, 0.021], [0.003, 0.021, 11.505]], "sites_fractional": [["O", 0.1873, 0.0343, 0.5905], ["O", 0.0417, 0.559, 0.8503], ["O", 0.2534, 0.2641, 0.9666], ["O", 0.9051, 0.1522, 0.3342], ["O", 0.9383, 0.965, 0.9543], ["O", 0.7415, 0.8053, 0.0011], ["O", 0.5786, 0.2904, 0.6082], ["Al", 0.7995, 0.9189, 0.4415], ["O", 0.6175, 0.8281, 0.1935], ["O", 0.7035, 0.1906, 0.1935], ["O", 0.0037, 0.3662, 0.754], ["O", 0.2561, 0.4961, 0.2106], ["O", 0.1868, 0.5792, 0.6604], ["O", 0.9676, 0.7293, 0.6011], ["Al", 0.1252, 0.3208, 0.8576], ["O", 0.8499, 0.7255, 0.8029], ["Al", 0.0887, 0.0525, 0.7144], ["Al", 0.2696, 0.1186, 0.8688], ["Sn", 0.4137, 0.3579, 0.8801], ["Al", 0.7448, 0.6808, 0.3205], ["O", 0.5662, 0.2579, 0.9584], ["Al", 0.2414, 0.4385, 0.6129], ["Al", 0.2826, 0.1754, 0.0989], ["Al", 0.4862, 0.0697, 0.4573], ["Al", 0.2004, 0.5903, 0.8218], ["Sn", 0.4717, 0.7948, 0.3042], ["Al", 0.7304, 0.3494, 0.2217], ["O", 0.8324, 0.5789, 0.4044], ["O", 0.7516, 0.8154, 0.5593], ["Al", 0.9993, 0.3489, 0.1211], ["Al", 0.8816, 0.5646, 0.1076], ["Al", 0.4313, 0.9516, 0.0529], ["O", 0.7845, 0.0917, 0.5065], ["O", 0.7665, 0.3772, 0.8214], ["Al", 0.7043, 0.2451, 0.8797], ["Sn", 0.1005, 0.4685, 0.3493], ["Al", 0.2178, 0.859, 0.9025], ["O", 0.1266, 0.1724, 0.8102], ["O", 0.1557, 0.8922, 0.0365], ["O", 0.9766, 0.4114, 0.4816], ["Al", 0.2138, 0.1747, 0.5208], ["O", 0.3958, 0.4186, 0.5755], ["Al", 0.9497, 0.1076, 0.4757], ["O", 0.2347, 0.4896, 0.4574], ["Sn", 0.4305, 0.4486, 0.1919], ["O", 0.0677, 0.6436, 0.3844], ["Al", 0.8579, 0.8279, 0.6824], ["O", 0.8511, 0.4062, 0.1458], ["O", 0.3929, 0.1962, 0.7871], ["O", 0.7027, 0.9964, 0.3379], ["Al", 0.1291, 0.9459, 0.4711], ["Al", 0.1264, 0.7232, 0.6434], ["O", 0.617, 0.6969, 0.7243], ["Al", 0.6772, 0.4095, 0.6879], ["Al", 0.9913, 0.3163, 0.613], ["O", 0.3507, 0.6822, 0.377], ["O", 0.4161, 0.4712, 0.0112], ["O", 0.4055, 0.254, 0.1617], ["O", 0.4854, 0.6429, 0.1544], ["Al", 0.7079, 0.1834, 0.6011], ["O", 0.5747, 0.1924, 0.4008], ["O", 0.1851, 0.0904, 0.187], ["Al", 0.5146, 0.1618, 0.6987], ["Al", 0.642, 0.709, 0.0895], ["O", 0.2251, 0.6244, 0.9865], ["O", 0.0189, 0.3596, 0.9695], ["O", 0.2187, 0.982, 0.8089], ["O", 0.2503, 0.4167, 0.8], ["Al", 0.8844, 0.8539, 0.0501], ["Al", 0.6367, 0.684, 0.563], ["O", 0.9868, 0.1591, 0.6149], ["O", 0.9627, 0.9498, 0.4776], ["O", 0.5376, 0.4509, 0.7734], ["O", 0.3677, 0.6242, 0.8128], ["O", 0.8521, 0.7937, 0.3539], ["Al", 0.5584, 0.215, 0.113], ["O", 0.9817, 0.1877, 0.1208], ["O", 0.3682, 0.1861, 0.4846], ["Al", 0.6922, 0.763, 0.8498], ["O", 0.1801, 0.8008, 0.5211], ["Al", 0.9441, 0.6629, 0.9053], ["O", 0.8049, 0.3206, 0.601], ["O", 0.7313, 0.908, 0.7855], ["Al", 0.7347, 0.1604, 0.3541], ["O", 0.5522, 0.0607, 0.5955], ["O", 0.3844, 0.8362, 0.9514], ["O", 0.033, 0.5246, 0.1623], ["Al", 0.1705, 0.6062, 0.1292], ["O", 0.9507, 0.961, 0.727], ["Al", 0.477, 0.3138, 0.4767], ["O", 0.8099, 0.1397, 0.9288], ["O", 0.7513, 0.3398, 0.3705], ["Al", 0.9349, 0.6954, 0.4525], ["O", 0.6108, 0.7035, 0.3987], ["O", 0.669, 0.1624, 0.7545], ["Al", 0.49, 0.5971, 0.7214], ["O", 0.4774, 0.6305, 0.5712], ["O", 0.4667, 0.4385, 0.3682], ["O", 0.1623, 0.3044, 0.5889], ["O", 0.5939, 0.3829, 0.1572], ["O", 0.8475, 0.545, 0.9594], ["O", 0.3721, 0.8919, 0.1815], ["O", 0.0864, 0.3206, 0.2544], ["O", 0.8328, 0.973, 0.1417], ["Al", 0.8094, 0.4377, 0.4794], ["Al", 0.2056, 0.8995, 0.1795], ["O", 0.4504, 0.9334, 0.4035], ["Al", 0.1978, 0.7432, 0.3664], ["Al", 0.3918, 0.5478, 0.4634], ["O", 0.1548, 0.755, 0.7965], ["Al", 0.057, 0.1604, 0.2636], ["O", 0.9593, 0.7166, 0.0514], ["O", 0.7058, 0.5248, 0.5818], ["O", 0.751, 0.6287, 0.1769], ["Al", 0.9193, 0.4372, 0.8661], ["O", 0.5608, 0.0421, 0.0988], ["O", 0.1683, 0.9005, 0.3316], ["Sn", 0.4087, 0.6553, 0.9823], ["Al", 0.8955, 0.0864, 0.0489], ["Al", 0.8415, 0.0052, 0.837], ["O", 0.1114, 0.1255, 0.411], ["O", 0.1922, 0.7339, 0.2076], ["Al", 0.6785, 0.978, 0.1887], ["O", 0.3456, 0.0698, 0.9992], ["O", 0.5858, 0.6744, 0.9475]]}, "run_times": ["r²SCAN and HSE06 on the channel's crystal in our DFT code (4 atoms): 11 s on 16 vCPUs (Intel Xeon).", "melt and quench of the insulator on the channel with PET-MAD, 10 runs (307 atoms): 1,553 to 4,521 s each on 16 vCPUs (AMD EPYC).", "r²SCAN relaxation of the stack in our DFT code, 10 runs (397 atoms): 429 to 1,533 s each on 16 vCPUs (AMD EPYC, Intel Xeon).", "melt, quench and vibrations of the glass with PET-MAD, on its energy's gradient, 6 runs (125 atoms): 2,498 to 5,514 s each on 4 vCPUs (AMD EPYC, Intel Xeon).", "r²SCAN relaxation of the glass in our DFT code, 6 runs (125 atoms): 71 to 887 s each on 16 vCPUs (AMD EPYC, Intel Xeon).", "levels of the glass in our DFT code, once with HSE06 and twice with dielectric-dependent PBE0, 6 runs (125 atoms): 195 to 324 s each on 16 vCPUs (AMD EPYC)."]}